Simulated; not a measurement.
{"formula": "C12H8Cl2CoN4", "space_group": "Fdd2", "property": "magnetic ground state among collinear orders", "method": {"name": "r²SCAN+rVV10", "program": "dft", "known_error": "On insulators without a U in our tests, it told rightly whether a magnet has a net moment or is an antiferromagnet in 124 of 135, missed measured ordered moments by 0.4 μB on average, and gave an order to 9 of 22 that really have none. Its competing phases and elements may have used one too. Put on one zero, their energies agreed within 0.13 meV per atom in nine of ten, but about one magnetic run in fifty ended in another state."}, "notes": ["The moments are spins alone, and a site's is that within a sphere whose radius is about 0.4 of its atom's shortest bond.", "Without a U, the gap in r²SCAN+rVV10 of a compound with moments on an open d shell can be several times too narrow."], "caution": "Some of these results are doubtful; see the notes after them.", "values": {"magnetic_order": "ferromagnetic", "kind_of_order_is_decided_in_this_method": false, "net_moment_μB_per_formula_unit": 3.0, "magnetisation_T": 0.11, "site_moments_μB": {"Co": 2.54, "Cl": 0.1}, "list_of_orders": [{"order": "spins opposed in none of the Co–Co pairs at 3.55 Å and all at 9.39 Å", "energy_meV_per_magnetic_atom": 0.0}, {"order": "spins opposed in none of the Co–Co pairs at 3.55 Å and half at 9.39 Å", "energy_meV_per_magnetic_atom": 0.0}, {"order": "parallel spins", "energy_meV_per_magnetic_atom": 0}, {"order": "spins opposed in all of the Co–Co pairs at 3.55 Å and 1/4 at 9.39 Å", "energy_meV_per_magnetic_atom": 4.3}]}, "structure": {"cell": {"a": 25.915, "b": 26.931, "c": 3.555}, "sites": [["Co", "8a", 0, 0, 0], ["C", "16b", 0.0022, 0.1111, 0.0371], ["C", "16b", 0.0149, 0.3409, 0.6165], ["C", "16b", 0.0226, 0.1974, 0.1484], ["C", "16b", 0.0676, 0.3323, 0.6734], ["C", "16b", 0.0806, 0.4194, 0.5667], ["C", "16b", 0.1004, 0.3727, 0.6439], ["N", "16b", 0.0299, 0.4274, 0.518], ["N", "16b", 0.0545, 0.2272, 0.1787], ["H", "16b", 0.0427, 0.1031, 0.9917], ["H", "16b", 0.0818, 0.2955, 0.7385], ["H", "16b", 0.1053, 0.4517, 0.5454], ["H", "16b", 0.1085, 0.1177, 0.4353], ["Cl", "16b", 0.0599, 0.0244, 0.5095]], "relaxed_in": "r²SCAN+rVV10", "starting_structure": "a measured one from the Crystallography Open Database"}, "ground_state": {"method": "r²SCAN+rVV10", "program": "dft", "energy_above_hull_meV_per_atom": 281}, "notes_on_the_results": {"notes": ["By their coarse meshes of k-points, the list's energies can be several meV off.", "The crystal's relaxation began in space group Cc with 54 atoms in the primitive cell, and ended within 0.03 Å of the higher symmetry of space group Fdd2.", "The magnetic order is undecided, since the lowest states are too close to rank with confidence. One of them has opposed spins and no net moment, and the values are for another.", "This is the lowest state found from six collinear starts. The list's distances and energies, per Co, are from rougher runs with fewer k-points, on the structure relaxed from parallel spins. With the two compared states relaxed and with the full k-points, the best other state lies within 0.1 meV per Co of it. The list leaves out further states, from +4.3 up."]}}